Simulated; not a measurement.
{"formula": "MgNbGe", "space_group": "P4/nmm", "property": "plasma frequency and Fermi velocity", "method": {"name": "r²SCAN", "program": "The DFT code and BoltzTraP2 26.3.1", "known_error": "In our tests on 28 metals, its plasma frequencies missed the measured ones by 13% in the median and were mostly too high, most of all in the magnets Fe and FeSn, at 1.7 and 2.6 times the measured."}, "notes": ["BoltzTraP2 interpolated the bands from 440 irreducible k-points. The sums over the Fermi surface are at 300 K, without spin–orbit coupling. The plasma frequency is Drude's, unscreened. All electrons are taken to have one mean free path λ, which isn't calculated. Correlations that make electrons heavier are left out."], "structure": {"origin_choice": 2, "cell": {"a": 3.99, "c": 7.034}, "sites": [["Mg", "2c", 0.25, 0.25, 0.3436], ["Nb", "2a", 0.75, 0.25, 0], ["Ge", "2c", 0.25, 0.25, 0.7314]], "relaxed_in": "r²SCAN", "starting_structure": "a calculated one from the Alexandria database"}, "values": {"plasma_frequency_eV": 4.01, "rms_fermi_velocity_1e5_m_per_s": 5.69, "resistivity_times_mean_free_path_1e-16_ohm_m2": 19.0, "lowest_plasma_frequency_eV": 1.73, "highest_plasma_frequency_eV": 4.76, "resistivity_times_mean_free_path_along_best_axis_1e-16_ohm_m2": 13.9, "resistivity_times_mean_free_path_along_worst_axis_1e-16_ohm_m2": 71.1}, "ground_state": {"method": "r²SCAN", "program": "dft", "energy_above_hull_meV_per_atom": 75, "magnetic_order": "none"}, "notes_on_the_results": {"notes": ["The plasma frequency is 4.76 eV in the ab plane and 1.73 along c, with a root mean square of 4.01. On their own k-mesh, these sums have 0.35 states per eV and atom at the Fermi level.", "The resistivity times λ is 13.9 × 10⁻¹⁶ Ω m² in the ab plane and 71.1 along c, with a harmonic mean of 19.0."]}, "run_times": {"this_property": ["r²SCAN single point with band energies, 2 runs (6 atoms, 384 k-points): 9 s (bands at 75 k-points) and 13 s (bands at 192 k-points) on 4 vCPUs (AMD EPYC).", "r²SCAN single point with band energies, 3 runs (6 atoms, 384 k-points): from 5 s (bands at 320 k-points) to 7 s (bands at 440 k-points) on 16 vCPUs (AMD EPYC), summing to 19 s.", "BoltzTraP2, band interpolation and Boltzmann transport, 3 runs (6 atoms, 4 bands): from 3 s (75 irreducible k-points) to 5 s (440 irreducible k-points) on 4 vCPUs (AMD EPYC), summing to 13 s.", "Together these used 7.4 vCPU-minutes."]}}